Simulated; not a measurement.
{"formula": "NaGaGe2O6", "space_group": "C2/c", "property": "lattice thermal conductivity", "of": {"temperature_K": 600}, "method": {"name": "the phonons' Boltzmann equation with three-phonon, four-phonon and isotope scattering, and wave-like tunnelling between branches, on forces from r²SCAN", "program": "The DFT code, phono3py 4.13 and FourPhonon 1.3, with our own scripts for the force constants", "known_error": "In our test of r²SCAN near 300 K on 7 crystals with such strongly damped phonons, it was typically a factor of 1.4 from the measured value, and mostly too low."}, "notes": ["The conductivity is a mean over directions, for the perfect lattice as it is at 0 K, whether or not that survives to this temperature.", "The force constants were fitted to the forces in 70 randomly displaced supercells, with Born charges found by perturbation theory with r²SCAN.", "The strongest bonds set the cubic forces' share, which says little of a loosely held atom.", "The carriers' medians are weighted by the heat that each mode carries, and that of the free path needn't be the product of the other two. These medians follow whichever modes still carry the heat, so more scattering can raise them.", "Branches are counted from the lowest at each wavevector.", "The phonons' mesh has 350 wavevectors, and a listed mode's share of the heat is that of all its equivalent wavevectors together. The modes nearest Γ also stand for the longer waves that the mesh misses, so their shares, and those of the lowest frequencies, depend on the mesh. The four-phonon rates are sampled at random, so the lifetime and share of a mode that is scattered mostly that way can be far off.", "Tunnelling between branches is in the conductivity, and is left out of the shares of the heat and of the medians.", "An element's sites are numbered in the order in which the structure lists them.", "Wavevectors q are in the reciprocal axes of the conventional cell.", "The remaining notes are on the crystal's structure and ground state.", "The gap in r²SCAN is typically 20 to 30% too narrow, by our tests."], "caution": "Some of these results are doubtful; see the notes after them.", "structure": {"cell": {"a": 9.92, "b": 8.81, "c": 5.465, "beta": 107.34}, "sites": [["Na", "4e", 0, 0.1959, 0.25], ["Ga", "4e", 0, 0.593, 0.25], ["Ge", "8f", 0.2116, 0.0962, 0.7734], ["O", "8f", 0.1034, 0.4188, 0.1269], ["O", "8f", 0.1374, 0.0132, 0.9946], ["O", "8f", 0.142, 0.2749, 0.692]], "relaxed_in": "r²SCAN", "starting_structure": "a measured one from the Crystallography Open Database"}, "values": {"conductivity_W_per_m_K": 2.1, "conductivity_by_axis_W_per_m_K": {"a": 1.7, "b": 2.0, "c": 2.5}, "principal_conductivities_W_per_m_K": [1.7, 2.0, 2.6], "isotopically_pure_conductivity_W_per_m_K": 2.1, "conductivity_in_100_nm_grains_W_per_m_K": 1.9, "conductivity_by_axis_within_one_100_nm_grain_W_per_m_K": {"a": 1.6, "b": 1.9, "c": 2.4}, "frequency_below_which_heat_is_carried_in_100_nm_grains_cm-1": {"50%": 74, "90%": 322}, "percent_of_heat_by_the_lowest_three_branches_in_100_nm_grains": 63, "lattice_thermal_diffusivity_mm2_per_s": 0.64, "isochoric_heat_capacity_MJ_per_m3_K": 3.31, "heat_carriers": {"median_free_path_nm": 7.2, "median_speed_km_per_s": 3.2, "median_lifetime_ps": 2.1, "percent_of_heat_capacity_that_carries_half_the_heat": 0.69}, "frequency_below_which_heat_is_carried_cm-1": {"50%": 66, "90%": 287}, "percent_of_heat_by_frequency_cm-1": {"0 to 100": 67, "100 to 200": 18, "200 to 300": 5, "300 to 400": 3, "400 to 500": 2, "500 to 600": 1, "over 600": 4}, "percent_of_heat_by_branch": {"1": 18, "2": 31, "3": 20, "4": 3, "5": 2, "6": 2, "7 to 60": 25}, "modes_that_carry_the_most_heat": [{"branch": 2, "at": "q = (1/5, 1/5, 0)", "equivalent_wavevectors": 4, "frequency_cm-1": 37, "speed_km_per_s": 3.4, "lifetime_ps": 15, "percent_of_heat": 4.0}, {"branch": 3, "at": "q = (1/5, 0, 0)", "equivalent_wavevectors": 2, "frequency_cm-1": 47, "speed_km_per_s": 6.4, "lifetime_ps": 8.2, "percent_of_heat": 4.0}, {"branch": 3, "at": "q = (0, 1/5, 0)", "equivalent_wavevectors": 2, "frequency_cm-1": 45, "speed_km_per_s": 5.8, "lifetime_ps": 7.0, "percent_of_heat": 3.2}, {"branch": 2, "at": "q = (0, 0, 1/7)", "equivalent_wavevectors": 2, "frequency_cm-1": 33, "speed_km_per_s": 3.6, "lifetime_ps": 15, "percent_of_heat": 3.1}, {"branch": 2, "at": "q = (0, 1/5, 0)", "equivalent_wavevectors": 2, "frequency_cm-1": 30, "speed_km_per_s": 3.8, "lifetime_ps": 14, "percent_of_heat": 2.8}, {"branch": 2, "at": "q = (1/5, 0, −1/7)", "equivalent_wavevectors": 2, "frequency_cm-1": 35, "speed_km_per_s": 3.9, "lifetime_ps": 11, "percent_of_heat": 2.5}, {"branch": 2, "at": "q = (1/5, 1/5, −1/7)", "equivalent_wavevectors": 4, "frequency_cm-1": 46, "speed_km_per_s": 3.8, "lifetime_ps": 5.8, "percent_of_heat": 2.0}, {"branch": 3, "at": "q = (0, 1/5, 1/7)", "equivalent_wavevectors": 4, "frequency_cm-1": 74, "speed_km_per_s": 5.7, "lifetime_ps": 2.5, "percent_of_heat": 2.0}], "heat_capacity_weighted_anharmonic_linewidth_percent_of_frequency": 6.6, "cubic_forces_at_classical_thermal_displacements_percent_of_harmonic": 21, "four_phonon_percent_of_heat_carrying_phonons_scattering": 24, "tunnelling_percent_of_conductivity": 36}, "ground_state": {"method": "r²SCAN", "program": "dft", "energy_above_hull_meV_per_atom": 0, "magnetic_order": "none"}, "notes_on_the_results": {"notes": ["The direction of the lowest principal value lies 1° from a.", "The conductivity would be 24% higher without four-phonon scattering, and unchanged in the relaxation-time approximation.", "Our own correction for the longest sound waves, which phono3py's mesh samples poorly, gives 10% of the conductivity.", "The grains' walls are taken to scatter every phonon. The conductivity in grains includes 0.77 W/(m K) of tunnelling, which was calculated again with the walls' scattering added to the modes' widths. The values by axis within one grain include tunnelling.", "Tunnelling isn't calculated again for the mean values without four-phonon scattering and with one isotope of each element, but is held at 0.77 W/(m K).", "By the fitted force constants, the lowest optical mode at Γ is 92 cm⁻¹, with 69% of its kinetic energy on O (60% on O2) and 29% on Ge; and the lowest mode of the waves that double the cell, at the zone-boundary point q = (1, 0, 0), is 54 cm⁻¹, with 57% of its kinetic energy on O (41% on O2), 19% on Ge and 16% on Ga. A mode can be low because its atoms are heavy, so these shares needn't show which atom is held most loosely.", "At 600 K its phonons are strongly damped. Heat then also shifts their frequencies, which is left out, and can change the value by a third or more.", "A separate calculation of its harmonic spectrum, by frozen waves, found no imaginary mode at its own wavevectors."]}, "run_times": {"this_property": ["Drawing of randomly displaced supercells: 3 s on 4 vCPUs (AMD EPYC).", "r²SCAN single point, 68 runs: from 5 s (80 atoms, 4 k-points) to 24 s (100 atoms, 2×2×2 k-mesh) on 16 vCPUs (AMD EPYC), summing to 14 min.", "r²SCAN single point, 6 runs: from 19 s (60 atoms, 6 k-points) to 26 s (100 atoms, 2 k-points) on 4 vCPUs (AMD EPYC), summing to 2.3 min.", "r²SCAN DFPT permittivity and Born charges with their ground state (20 atoms, 45 k-points, further k-points of its own for the field's response): 20 s on 16 vCPUs (Intel Xeon).", "phono3py and FourPhonon, phonon Boltzmann transport with three-phonon scattering and randomly sampled four-phonon processes, after a fit of force constants to given forces (20 atoms, 350 three-phonon q-points): 5.8 min on 16 vCPUs (Intel Xeon).", "Together these used 5.4 vCPU-hours."]}}